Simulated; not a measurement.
{"formula": "Sc3Mo2Ge4", "space_group": "Pnma", "property": "electric field gradients and quadrupole couplings", "method": {"name": "r²SCAN", "program": "dft", "known_error": "In our tests on 74 crystals, 83 quadrupole couplings of various elements lay typically 10% from the measured ones, and within 25% four times in five, though small ones can be far off."}, "notes": ["The gradients are for atoms at rest. Vzz is the tensor's principal value of largest size. A coupling is the size of eQVzz/h, for the isotope's tabulated quadrupole moment Q (Stone, IAEA, INDC(NDS)-0833, 2021). A site's number counts its element's sites in the structure's order."], "caution": "Some of these results are doubtful; see the notes after them.", "structure": {"cell": {"a": 6.81, "b": 13.097, "c": 6.971}, "sites": [["Sc", "4c", 0.1698, 0.25, 0.0089], ["Sc", "8d", 0.0055, 0.0936, 0.6737], ["Mo", "8d", 0.1549, 0.6224, 0.8242], ["Ge", "4c", 0.0488, 0.25, 0.3777], ["Ge", "4c", 0.3043, 0.25, 0.6365], ["Ge", "8d", 0.1778, 0.0384, 0.0368]], "relaxed_in": "r²SCAN", "starting_structure": "a calculated one from the Materials Cloud three-dimensional crystals database, as copied in the data set Massive Atomic Diversity"}, "values": {"sites": {"Sc1": {"Vzz_1e21_V_per_m2": -0.96, "asymmetry": 0.46, "Vzz_axis": "at 12° to its shortest bond (to Ge)", "isotope": "45Sc", "quadrupole_coupling_size_MHz": 5.12, "highest_NQR_line_MHz": 1.07}, "Sc2": {"Vzz_1e21_V_per_m2": -1.2, "asymmetry": 0.36, "Vzz_axis": "at 56° to its shortest bond (to Ge)", "isotope": "45Sc", "quadrupole_coupling_size_MHz": 6.38, "highest_NQR_line_MHz": 1.35}, "Mo": {"Vzz_1e21_V_per_m2": -4.44, "asymmetry": 0.84, "isotope": "95Mo", "quadrupole_coupling_size_MHz": 2.36, "highest_NQR_line_MHz": 0.641}, "Ge1": {"Vzz_1e21_V_per_m2": 5.1, "asymmetry": 0.55, "isotope": "73Ge", "quadrupole_coupling_size_MHz": 24.2, "highest_NQR_line_MHz": 3.93}, "Ge2": {"Vzz_1e21_V_per_m2": 8.33, "asymmetry": 0.58, "isotope": "73Ge", "quadrupole_coupling_size_MHz": 39.5, "highest_NQR_line_MHz": 6.4}, "Ge3": {"Vzz_1e21_V_per_m2": -8.15, "asymmetry": 0.79, "isotope": "73Ge", "quadrupole_coupling_size_MHz": 38.6, "highest_NQR_line_MHz": 6.1}}}, "ground_state": {"method": "r²SCAN", "program": "dft", "energy_above_hull_meV_per_atom": 44, "magnetic_order": "none"}, "notes_on_the_results": {"notes": ["At Mo, Ge1, Ge2 and Ge3, a coarser mesh of k-points may change the gradient by up to a quarter, or by 0.04 × 10²¹ V/m² where it is small.", "Where the asymmetry is near 1, Vzz's sign and axis say little."]}, "run_times": {"this_property": ["r²SCAN single point with electric field gradients, 2 runs (36 atoms): 23 s (90 k-points) and 43 s (180 k-points) on 16 vCPUs (AMD EPYC)."]}}